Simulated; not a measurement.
{"formula": "BiSBr", "space_group": "Pnma", "property": "an insulator's gap by self-consistent GW, with excitons in the screening", "method": {"name": "QSGW with the vertex, starting from the crystal as relaxed in r²SCAN+rVV10", "program": "VASP 6.6.1; our DFT code", "as_run": ["QSGW with the vertex, by VASP on top of our DFT code's G₀W₀, on the structure that r²SCAN+rVV10 relaxed in our DFT code, without spin–orbit coupling or phonons. Starting from HSE06, the levels and orbitals are iterated in both G and the screening, first plainly and then with the attraction between electrons and holes in the screening."], "by_quantity": ["band gap, least direct gap: QSGW with the vertex"], "in_general": "Quasiparticle self-consistent GW, with a vertex that adds the attraction between electrons and holes to its screening, and so removes most of plain QSGW's excess. A like method missed measured gaps by 0.3 eV on average over 101 crystals (Großmann and colleagues, 2025). Spin–orbit coupling and phonons, which both narrow gaps, are left out. Our DFT code calculates the first step and VASP the further cycles. Our own scripts extrapolate the first step in plane waves and k-points, add the cycles' change, corrected for their coarse mesh, and interpolate onto denser bands.", "caveats": ["The vertex's step is from 4 k-points, with 36 filled bands and 69 empty ones. The numerical error is about ±0.19 eV, its largest part from the vertex's bands and cycles."]}, "notes": ["QSGW with the vertex, by VASP on top of our DFT code's G₀W₀, on the structure that r²SCAN+rVV10 relaxed in our DFT code, without spin–orbit coupling or phonons. Starting from HSE06, the levels and orbitals are iterated in both G and the screening, first plainly and then with the attraction between electrons and holes in the screening.", "The attraction between electrons and holes makes the electrons screen more strongly, and that is what narrows the gap."], "structure": {"cell": {"a": 8.23, "b": 4.06, "c": 9.821}, "sites": [["Bi", "4c", 0.1366, 0.25, 0.132], ["S", "4c", 0.3344, 0.25, 0.4483], ["Br", "4c", 0.0106, 0.25, 0.6742]], "relaxed_in": "r²SCAN+rVV10", "starting_structure": "a calculated one from the Materials Project"}, "values": {"band_gap_by_QSGW_with_the_vertex_in_eV": 3.0, "least_direct_gap_by_QSGW_with_the_vertex_in_eV": 3.16}, "notes_on_the_results": {"notes": ["Band gap by QSGW with the vertex: 3.00 eV, indirect, from a point near k = (0, 0.19, 0) to a point near k = (0.25, 0, 0.33). The least direct gap is 3.16 eV, at Γ. Here k is in the reciprocal axes of the conventional cell.", "Between the two edge states HSE06 gives a gap of 2.68 eV, one step of GW from it gives 3.02, QSGW gives 3.25 and QSGW with the vertex gives 3.00.", "Spin–orbit coupling narrows r²SCAN's gap by 0.62 eV, which isn't included."], "on_the_method": {"uncertainty_of_the_calculation": {"band gap": "0.19 eV"}}}, "run_times": {"this_calculation": ["Our DFT code, G₀W₀@HSE06 quasiparticle energies with their ground state (12 atoms, 8 k-points, 801 bands, 100 eV screening cutoff): 62 min on 4 vCPUs (AMD EPYC).", "Our DFT code, G₀W₀@HSE06 quasiparticle energies with their ground state (12 atoms, 20 k-points, 801 bands, 100 eV screening cutoff): 8.6 min on 16 vCPUs (AMD EPYC).", "Our DFT code, G₀W₀@r²SCAN quasiparticle energies with their ground state, 3 runs (12 atoms, 2 k-points): from 88 s (801 bands, 100 eV screening cutoff) to 4.8 min (1,671 bands, 165 eV screening cutoff) on 4 vCPUs, summing to 9.4 min.", "Our DFT code, G₀W₀@r²SCAN quasiparticle energies with their ground state (12 atoms, 2 k-points, 3,216 bands, 260 eV screening cutoff): 7.2 min on 16 vCPUs (AMD EPYC).", "Our DFT code, r²SCAN+rVV10 single point with band energies, 2 runs (12 atoms, 36 k-points): 15 s (bands at 8 k-points) and 15 s (bands at 1 k-point) on 4 vCPUs (Intel Xeon).", "Our DFT code, r²SCAN single point, 2 runs (12 atoms): 8 s (36 k-points) and 16 s (126 k-points) on 4 vCPUs (Intel Xeon).", "Our DFT code, r²SCAN single point with band energies (12 atoms, 36 k-points, bands at 69 k-points): 6 s on 16 vCPUs (AMD EPYC).", "Our DFT code, r²SCAN single point with band energies, 3 runs (12 atoms, 36 k-points): from 10 s (bands at 3 k-points) to 23 s (bands at 34 k-points) on 4 vCPUs (Intel Xeon), summing to 44 s.", "Our DFT code, r²SCAN+SOC single point with band energies (12 atoms, 36 k-points, with a search for the band edges over many further k-points): 3.6 min on 16 vCPUs (AMD EPYC)."]}}